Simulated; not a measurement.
{"formula": "SrLa2TiN4", "space_group": "Cmcm", "property": "phonon spectrum", "method": {"name": "harmonic phonons by finite displacements in r²SCAN", "program": "Our DFT code for the forces and phonopy 4.13 for the interpolation, with our own scripts for the force constants and sums", "known_error": "In our tests of r²SCAN, 11 of 136 crystals with a measured structure had an imaginary mode, and in 7 crystals whose lowest mode was at 20i to 73i cm⁻¹, VASP's lay within 9 cm⁻¹ of it."}, "notes": ["The force constants are from frozen waves at 6 distinct wavevectors, on a superlattice that is at least 7 Å across.", "The LO–TO splitting is from Born charges and ε∞ found by perturbation theory in our DFT code with r²SCAN.", "The optical frequencies at Γ are without the shift of the longitudinal modes.", "The zone's boundary is listed only where a wave doubles the cell.", "The dispersion's lines are in the reciprocal axes of the conventional cell, and run from Γ up to the wave that doubles the primitive cell. A point with * is interpolated, which is least sure for the lowest branches, and can make a real mode imaginary. At ζ = 0 the longitudinal modes have their shift for that direction. On a superlattice under 10 Å across, a low mode with * can be off by half or more, as one was in our test of HfVGe.", "A negative frequency is an imaginary one.", "Wavevectors q are in the reciprocal axes of the conventional cell. After ≡ comes the shortest equivalent one.", "The remaining notes are on the crystal's structure and ground state.", "The gap in r²SCAN is typically 20 to 30% too narrow, by our tests."], "caution": "Some of these results are doubtful; see the notes after them.", "values": {"has_imaginary_modes": true, "most_imaginary_frequency_cm-1": -100, "most_imaginary_at": "Γ", "highest_frequency_cm-1": 802, "optical_frequencies_at_gamma_cm-1": [-100, 45, 54, 67, 70, 74, 75, 78, 86, 94, 99, 103, 119, 124, 134, 140, 147, 167, 178, 191, 204, 211, 231, 236, 244, 259, 274, 286, 288, 319, 319, 354, 382, 387, 405, 439, 440, 450, 473, 477, 500, 633, 747, 749, 775], "highest_longitudinal_frequency_at_gamma_cm-1": 802, "frequencies_at_zone_boundary_cm-1": {"q = (1, 0, 0) ≡ (0, 1, 0)": [-92, 32, 39, 45, 60, 65, 72, 77, 81, 88, 89, 94, 95, 116, 118, 123, 131, 144, 147, 155, 165, 173, 209, 215, 221, 227, 235, 252, 255, 260, 266, 288, 320, 321, 334, 366, 366, 438, 440, 441, 460, 500, 510, 541, 636, 708, 750, 794], "q = (1/2, 1/2, 0)": [-70, 63, 67, 85, 93, 94, 95, 96, 108, 114, 120, 126, 131, 139, 142, 145, 159, 167, 176, 179, 191, 193, 200, 223, 227, 238, 255, 261, 282, 289, 310, 310, 322, 359, 364, 376, 383, 391, 402, 431, 467, 473, 506, 524, 638, 650, 740, 741], "q = (1, 0, 1/2) ≡ (0, 1, 1/2)": [-69, -69, 52, 52, 71, 71, 75, 75, 85, 85, 89, 89, 107, 107, 122, 122, 146, 146, 148, 148, 159, 159, 216, 216, 222, 222, 242, 242, 253, 253, 280, 280, 320, 320, 344, 344, 419, 419, 440, 440, 474, 474, 509, 509, 687, 687, 772, 772], "q = (0, 0, 1/2)": [-55, -55, 39, 39, 42, 42, 72, 72, 74, 74, 80, 80, 94, 94, 116, 116, 127, 127, 140, 140, 177, 177, 183, 183, 243, 243, 246, 246, 282, 282, 306, 306, 319, 319, 361, 361, 407, 407, 439, 439, 467, 467, 483, 483, 747, 747, 769, 769], "q = (1/2, 1/2, 1/2)": [-40, -40, 79, 79, 91, 91, 100, 100, 110, 110, 127, 127, 137, 137, 146, 146, 158, 158, 181, 181, 188, 188, 211, 211, 231, 231, 259, 259, 294, 294, 303, 303, 348, 348, 364, 364, 383, 383, 422, 422, 468, 468, 517, 517, 644, 644, 741, 741]}, "dispersion_cm-1": {"(ζ, 0, 0)": {"ζ = 0": [-100, 0, 0, 0, 45, 54, 67, 70, 74, 76, 78, 86, 94, 99, 103, 119, 124, 140, 147, 167, 178, 179, 191, 204, 211, 231, 236, 244, 259, 286, 288, 295, 319, 354, 368, 382, 387, 405, 440, 450, 473, 477, 500, 613, 633, 747, 749, 775], "ζ = 1/2*": [-70, 67, 69, 88, 88, 92, 100, 101, 101, 104, 124, 132, 135, 138, 141, 144, 156, 163, 173, 177, 193, 195, 214, 219, 225, 243, 252, 261, 279, 290, 308, 312, 322, 361, 362, 374, 385, 391, 402, 430, 464, 473, 502, 530, 632, 656, 736, 745], "ζ = 1": [-92, 32, 39, 45, 60, 65, 72, 77, 81, 88, 89, 94, 95, 116, 118, 123, 131, 144, 147, 155, 165, 173, 209, 215, 221, 227, 235, 252, 255, 260, 266, 288, 320, 321, 334, 366, 366, 438, 440, 441, 460, 500, 510, 541, 636, 708, 750, 794]}, "(0, ζ, 0)": {"ζ = 0": [-100, 0, 0, 0, 51, 54, 67, 70, 74, 75, 78, 86, 99, 103, 105, 119, 124, 134, 147, 167, 178, 191, 203, 204, 231, 233, 236, 244, 259, 274, 286, 288, 319, 319, 354, 382, 405, 416, 439, 440, 473, 477, 500, 546, 633, 747, 749, 802], "ζ = 1/2*": [-91, 26, 26, 44, 64, 69, 70, 72, 74, 78, 81, 87, 96, 97, 109, 137, 140, 149, 152, 163, 167, 174, 179, 210, 230, 231, 234, 245, 259, 269, 277, 289, 319, 319, 362, 363, 392, 406, 439, 441, 485, 488, 499, 544, 634, 727, 749, 798], "ζ = 1": [-92, 32, 39, 45, 60, 65, 72, 77, 81, 88, 89, 94, 95, 116, 118, 123, 131, 144, 147, 155, 165, 173, 209, 215, 221, 227, 235, 252, 255, 260, 266, 288, 320, 321, 334, 366, 366, 438, 440, 441, 460, 500, 510, 541, 636, 708, 750, 794]}, "(0, 0, ζ)": {"ζ = 0": [-85, 0, 0, 0, 45, 55, 67, 70, 74, 75, 78, 86, 94, 99, 110, 119, 124, 134, 140, 147, 167, 178, 191, 211, 229, 231, 236, 259, 274, 286, 288, 319, 319, 329, 358, 382, 387, 405, 439, 440, 450, 473, 477, 501, 747, 749, 761, 775], "ζ = 1/4*": [-77, -15, 22, 30, 40, 51, 58, 72, 74, 75, 79, 89, 92, 98, 112, 118, 124, 135, 136, 145, 169, 179, 188, 195, 234, 235, 247, 253, 278, 285, 291, 319, 319, 323, 358, 369, 400, 406, 439, 440, 455, 472, 478, 495, 747, 748, 764, 774], "ζ = 1/2": [-55, -55, 39, 39, 42, 42, 72, 72, 74, 74, 80, 80, 94, 94, 116, 116, 127, 127, 140, 140, 177, 177, 183, 183, 243, 243, 246, 246, 282, 282, 306, 306, 319, 319, 361, 361, 407, 407, 439, 439, 467, 467, 483, 483, 747, 747, 769, 769]}}, "density_of_states": {"bin_width_cm-1": 40, "percent_of_modes": [1, 7, 15, 12, 9, 7, 6, 6, 7, 5, 4, 5, 3, 1, 0, 1, 2, 1, 3, 1], "percent_imaginary": 3.0}, "mean_frequency_cm-1": null, "zero_point_energy_meV_per_atom": null, "vibrational_entropy_J_per_K_mol_atoms": null, "isochoric_heat_capacity_J_per_K_mol_atoms": null}, "structure": {"cell": {"a": 3.636, "b": 12.44, "c": 12.525}, "sites": [["Sr", "4c", 0, 0.1075, 0.25], ["La", "8f", 0, 0.3706, 0.0387], ["Ti", "4c", 0, 0.8288, 0.25], ["N", "4a", 0, 0, 0], ["N", "4c", 0, 0.4049, 0.25], ["N", "8f", 0, 0.2612, 0.6305]], "relaxed_in": "r²SCAN", "starting_structure": "a calculated one from the Alexandria database"}, "ground_state": {"method": "r²SCAN", "program": "our DFT code", "energy_above_hull_meV_per_atom": 99, "magnetic_order": "none"}, "notes_on_the_results": {"notes": ["There are imaginary modes at 6 of the 6 wavevectors that were calculated. The lowest calculated mode is 100i cm⁻¹ at Γ. It has 66% of its kinetic energy on N and 31% on Sr, and moves the atoms mostly along c. N moves furthest. So the crystal would distort at 0 K, unless zero-point motion prevents it. Heat can make such a structure stable, which harmonic phonons can't show.", "The sums over the modes don't count as values, since they need every mode to be real. With every imaginary mode, which is 3.0% of all, taken as a real one of the same size, the sums over the zone give a mean frequency of 269 cm⁻¹, a zero-point energy of 50.0 meV per atom, and at 298 K an entropy of 27.2 and a heat capacity of 21.0 J/(K·mol of atoms). The lowest gap in the spectrum runs from 613 to 630 cm⁻¹."]}, "run_times": {"this_property": ["Our DFT code, r²SCAN single point (16 atoms, 96 k-points): 23 s on 4 vCPUs (AMD EPYC).", "Our DFT code, r²SCAN single point, 70 runs: from 9 s (16 atoms, 96 k-points) to 53 s (32 atoms, 48 k-points) on 16 vCPUs, summing to 27 min.", "Our DFT code, r²SCAN DFPT permittivity and Born charges with their ground state (16 atoms, 80 k-points, further k-points of its own for the field's response): 29 s on 16 vCPUs (AMD EPYC).", "phonopy, phonon spectrum and thermal properties from given force constants (16 atoms): 4 s on 4 vCPUs (AMD EPYC).", "phonopy, phonon density of states from given force constants (16 atoms): 2 s on 4 vCPUs (AMD EPYC).", "phonopy, phonon dispersion from given force constants (16 atoms): 2 s on 4 vCPUs (AMD EPYC).", "Together these used 7.4 vCPU-hours."]}}